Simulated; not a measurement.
{"formula": "La2Co2Ga2N", "space_group": "C2/m", "property": "altermagnetism and spin splitting", "method": {"name": "r²SCAN", "program": "dft", "known_error": "Its classing of a given order agreed with a second analysis for all 137 antiferromagnets in our tests, so it is as sure as the calculated order and structure."}, "notes": ["These values belong to the calculated collinear order, which may well not be the real one, and another order would have others.", "The remaining notes are on the crystal's structure and ground state.", "r²SCAN can give a metal moments that are too large, or that the real one lacks, and can choose the wrong order.", "r²SCAN puts the magnetic metals Cr, Fe and Co too low in energy beside many of their compounds, so this crystal's energy above the hull may be too high."], "caution": "The crystal's structure or ground state is in some doubt; see the notes after the results.", "values": {"is_altermagnet": false, "largest_spin_moment_within_a_sphere_μB": 1.26}, "structure": {"cell": {"a": 11.436, "b": 4.063, "c": 7.225, "beta": 129.48}, "sites": [["La", "4i", 0.4497, 0, 0.1794], ["Co", "4i", 0.1882, 0, 0.2931], ["Ga", "4i", 0.1759, 0, 0.6162], ["N", "2a", 0, 0, 0]], "relaxed_in": "r²SCAN", "starting_structure": "a calculated one from the Alexandria database"}, "ground_state": {"method": "r²SCAN", "program": "dft", "energy_above_hull_meV_per_atom": 138, "magnetic_order": "antiferromagnetic"}, "notes_on_the_results": {"notes": ["In the calculated order, spins are opposed in half of the Co–Co pairs at 3.11 Å and in none at 3.64 Å. The real crystal's pattern can be another.", "It isn't an altermagnet, since a translation takes one spin's atoms to the other's, which makes the two spins' bands the same at every k-point. None of the orders that were searched is one.", "The remaining notes are on the crystal's structure and ground state.", "In its magnetic order, a distortion strains the crystal by up to 0.6% and shifts atoms by up to 0.03 Å, which is averaged out in the structure that is given."]}}